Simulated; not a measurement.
{"formula": "CaNi2O4", "space_group": "Pnma", "property": "relaxed structure and formation energy", "method": {"name": "r²SCAN+U (U = 2.4 eV on Ni)", "program": "dft", "known_error": "On oxides and halides with a U in our tests, it missed measured formation enthalpies by 0.03 eV per atom and volumes by 1% on average. Its competing phases and elements may have used any of our builds. Put on one zero, their energies agreed within 0.13 meV per atom in nine of ten, but about one magnetic run in fifty ended in another state."}, "notes": ["A learned potential took the relaxation's first steps, and DFT finished it. No distortion of lower symmetry was looked for, except any that an order of spins or orbitals brings, so the crystal may be unstable against one.", "The hull is built from a list of measured and predicted phases of these elements, in the same method. Most of those were relaxed by a learned potential and then loosely by DFT, which in a few left the potential's cell as it was.", "The energies of the metals with a U, and of O₂, F₂ and Cl₂, each have a shift that is fitted to measured formation enthalpies.", "The states at the Fermi level are averaged over about 0.1 eV.", "A label such as Ni1 counts that element's sites, in the structure's order.", "The formation energy is relative to fcc Ca, Ni's fitted energy and O₂'s fitted energy.", "The relaxed crystal is itself among the listed phases, one from the Materials Project.", "r²SCAN+U can choose the wrong magnetic order, or give one to a crystal that really has none."], "caution": "Some of these results are doubtful; see the notes after them.", "structure": {"cell": {"a": 8.912, "b": 2.981, "c": 10.395}, "sites": [["Ca", "4c", 0.2432, 0.25, 0.1603], ["Ni", "4c", 0.0607, 0.25, 0.3878], ["Ni", "4c", 0.0829, 0.25, 0.9003], ["O", "4c", 0.0808, 0.25, 0.5744], ["O", "4c", 0.2919, 0.25, 0.842], ["O", "4c", 0.3855, 0.25, 0.5234], ["O", "4c", 0.4742, 0.25, 0.2868]], "relaxed_in": "r²SCAN+U (U = 2.4 eV on Ni)", "before_relaxation": {"source": "a calculated one from the Materials Project", "space_group": "Pnma", "cell": {"a": 8.886, "b": 2.968, "c": 10.339}, "sites": [["Ca", "4c", 0.2427, 0.25, 0.1601], ["Ni", "4c", 0.0603, 0.25, 0.3877], ["Ni", "4c", 0.0833, 0.25, 0.8999], ["O", "4c", 0.0799, 0.25, 0.5736], ["O", "4c", 0.2933, 0.25, 0.843], ["O", "4c", 0.3862, 0.25, 0.5223], ["O", "4c", 0.4735, 0.25, 0.2867]]}}, "values": {"formation_energy_eV_per_atom": -1.669, "energy_above_hull_meV_per_atom": 10, "band_gap_eV": 0.0, "states_at_fermi_level_per_eV_per_atom": 0.28, "unenhanced_sommerfeld_coefficient_mJ_per_K2_per_mol_of_atoms": 0.65, "density_g_per_cm3": 5.33, "volume_Å3_per_atom": 9.86, "magnetic_order": "ferromagnetic", "kind_of_order_is_decided_in_this_method": true, "net_moment_μB_per_formula_unit": 2.0, "dimensions_of_bonding": 3, "is_polar": false, "nearest_neighbours_Å": {"Ni–O": 1.93, "Ca–O": 2.34}, "neighbours": {"Ca": "8 O at 2.34 to 2.46 Å", "Ni1": "6 O at 1.95 to 2.04 Å [NiO₆ octahedron, angles 82 to 100°]", "Ni2": "6 O at 1.93 to 1.98 Å [NiO₆ octahedron, angles 82 to 98°]", "O1, O3 and O4": "3 Ni at 1.93 to 1.99 Å and 2 Ca at 2.34 to 2.46 Å", "O2": "3 Ni (1 at 1.96 and 2 at 2.04 Å) and 2 Ca at 2.43 Å"}, "shortest_distances_of_other_pairs_Å": {"Ca–Ni": 2.87, "Ni–Ni": 2.95, "Ca–Ca": 2.98}, "lowest_mixture_of_other_formulas": [{"formula": "Ni7O8", "space_group": "Fm-3m", "share_of_atoms": 0.536, "formation_energy_eV_per_atom": -1.166, "structure_is_from": "our own calculations"}, {"formula": "CaO2", "space_group": "C2/c", "share_of_atoms": 0.268, "formation_energy_eV_per_atom": -2.259, "structure_is_from": "OQMD"}, {"formula": "Ca3Ni2O6", "space_group": "R-3c", "share_of_atoms": 0.196, "formation_energy_eV_per_atom": -2.285, "structure_is_by_analogy": true}], "energy_above_that_mixture_meV_per_atom": 10}, "notes_on_the_results": {"notes": ["Through its 8 O, Ca shares faces with 2 Ca and 2 Ni, edges with 5 Ni, and corners with 2 Ca and 8 Ni. Through its 6 O, Ni1 shares faces with 2 Ca, edges with 4 Ni, and corners with 6 Ca and 4 Ni (Ni–O–Ni 123 to 131°). Through its 6 O, Ni2 shares edges with 5 Ca and 4 Ni, and corners with 2 Ca and 4 Ni (Ni–O–Ni 123 to 131°).", "Another structure of this formula, one built by analogy with a form of CaFe₂O₄, in space group Pbcm, lies 19 meV per atom above the crystal.", "Occupations of the d shells' natural orbitals, out of 1 for each spin, with U = 2.4 eV on Ni: Ni1, majority 1.00, 0.99 × 2, 0.92, 0.85 and minority 1.00 × 3, 0.24, 0.22; Ni2, majority 1.00, 0.99 × 2, 0.87, 0.79 and minority 1.00 × 3, 0.29, 0.25.", "The electrons with a U may settle in several states, and this is the lowest that a search found in this cell.", "The crystal comes out as a metal with its U, which suits insulators: a U favours moments, and an order of charges or orbitals that would open a gap can be missed."]}, "run_times": {"relaxation_and_ground_state": ["The learned potential PET-OMat, first guess at the structure, which DFT may not use (28 atoms): 9 s on 4 vCPUs (AMD EPYC).", "r²SCAN+U single point, 11 runs (28 atoms): from 18 s (20 k-points, spin-polarised, light settings) to 40 s (32 k-points, spin-polarised) on 4 vCPUs (AMD EPYC), summing to 5.1 min.", "r²SCAN+U single point, 26 runs (spin-polarised): from 16 s (28 atoms, 108 k-points, light settings) to 3.8 min (56 atoms, 176 k-points) on 16 vCPUs (AMD EPYC), summing to 19 min.", "r²SCAN+U search for the lowest filling of the orbitals, 3 runs (28 atoms, spin-polarised, light settings): from 41 s to 49 s (both of those: 12 k-points) on 4 vCPUs (AMD EPYC), summing to 2.2 min.", "r²SCAN+U relaxation, 5 runs (spin-polarised): from 48 s (28 atoms, 144 k-points, 6 steps) to 3.2 min (56 atoms, 80 k-points, 12 steps) on 16 vCPUs (AMD EPYC), summing to 10 min.", "r²SCAN+U single point with band energies, 2 runs (28 atoms, 352 k-points, spin-polarised): 33 s (bands at 14 k-points) and 86 s (bands at 177 k-points) on 16 vCPUs (AMD EPYC).", "Together these used 8.9 vCPU-hours."]}}